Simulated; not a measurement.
{"formula": "CsMgCl3", "space_group": "P6_3/mmc", "property": "Bader charges", "method": {"name": "r²SCAN+rVV10, with Bader's analysis of the density", "program": "our DFT code", "known_error": "In our tests on over 100 crystals, our DFT code's and VASP's mean charges of an element differed by 0.01 e in the median, and by about 0.3 e at most, in perchlorates, where our DFT code's match a calculation with all the electrons."}, "notes": ["A Bader charge is not an oxidation state: in a salt it's usually smaller, and in an alloy it also counts how the atoms share the space.", "Our own script averages the atoms' charges, and gives any maximum of the density on a bond between two like atoms of a non-metal or metalloid to those atoms.", "The remaining notes are on the crystal's structure and ground state.", "The gap of a halide in r²SCAN+rVV10 is typically 25 to 35% too narrow, by our tests."], "structure": {"cell": {"a": 7.188, "c": 6.124}, "sites": [["Cs", "2c", "1/3", "2/3", 0.25], ["Mg", "2a", 0, 0, 0], ["Cl", "6h", 0.842, 0.684, 0.25]], "relaxed_in": "r²SCAN+rVV10", "starting_structure": "a calculated one from the Materials Project"}, "values": {"mean_charges_e": {"Cs": 0.88, "Mg": 1.73, "Cl": -0.87}, "mean_basin_volumes_Å3": {"Cs": 36.8, "Mg": 5.3, "Cl": 31.6}}, "ground_state": {"method": "r²SCAN+rVV10", "program": "our DFT code", "energy_above_hull_meV_per_atom": 0, "magnetic_order": "none"}, "run_times": {"this_property": ["Our DFT code, r²SCAN+rVV10 single point with Bader charges (10 atoms, 162 k-points): 15 s on 4 vCPUs (AMD EPYC)."]}}